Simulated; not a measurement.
{"formula": "InS", "space_group": "P6_3/mmc", "property": "Seebeck coefficient against doping and temperature", "of": {"carriers": "holes"}, "method": {"name": "Boltzmann equation at a constant relaxation time, on HSE06's bands with spin–orbit coupling, as our own script fitted them to its levels and r²SCAN's", "program": "The DFT code and BoltzTraP2 26.3.1", "known_error": "In our only tests with gaps over 1 eV in r²SCAN, on three oxides and TiCoSb, whose gaps reach 2.2 eV, it fell short of all 14 measured coefficients, typically by a third. Our checks add no k-points between the lines that a note describes, so a value can occasionally be off by several times what they show, above all where many bands cross near an edge, as in a supercell."}, "notes": ["Each mass is that of one parabolic band with as many holes and the same conductivity or Seebeck coefficient.", "The values without an axis are for grains of all orientations side by side.", "While one sign of carrier conducts, the coefficient depends on how the relaxation time changes with energy, and not on its length. The second set of values has scattering in proportion to the density of states, which in doped crystals missed measurements by more, nearly always falling short, and sometimes had the wrong sign.", "The highest power factor is sought among the dopings of 10¹⁷ to 10²¹ per cm³ that give the coefficient the carriers' own sign, and leave the Fermi level within 0.5 eV of the gap.", "Doping only moves the Fermi level in the static crystal's bands, which is crude at 10²¹ per cm³. Phonon drag and polarons are left out, and whether the crystal can be so doped or so heated isn't calculated.", "The remaining notes are on the crystal's structure and ground state.", "The gap in r²SCAN+rVV10 is typically 20 to 30% too narrow, by our tests."], "structure": {"cell": {"a": 3.869, "c": 16.309}, "sites": [["In", "4f", "1/3", "2/3", 0.1645], ["S", "4f", "1/3", "2/3", 0.5928]], "relaxed_in": "r²SCAN+rVV10", "starting_structure": "a guess, made by putting other elements into another crystal's structure, and relaxing or resizing it with learned potentials"}, "values": {"net_doping_per_cm3": [1e+18, 1e+19, 1e+20, 1e+21], "seebeck_coefficient_microvolt_per_K": {"300 K": [469, 274, 105, 32], "600 K": [559, 362, 176, 53], "900 K": [612, 414, 223, 74]}, "seebeck_coefficient_with_scattering_by_density_of_states_microvolt_per_K": {"300 K": [424, 230, 70, 20], "600 K": [510, 313, 132, 25], "900 K": [561, 364, 175, 33]}, "seebeck_coefficient_by_axis_microvolt_per_K": {"a": {"300 K": [488, 293, 124, 36], "600 K": [587, 390, 203, 68], "900 K": [646, 449, 256, 96]}, "c": {"300 K": [466, 271, 101, 31], "600 K": [552, 355, 169, 47], "900 K": [603, 405, 214, 64]}}, "conductivity_over_relaxation_time_1e18_per_ohm_m_s": {"300 K": [0.063, 0.62, 5.6, 38], "600 K": [0.055, 0.55, 5.1, 38], "900 K": [0.05, 0.49, 4.7, 37]}, "conductivity_over_relaxation_time_by_axis_1e18_per_ohm_m_s": {"a": {"300 K": [0.014, 0.14, 1.4, 17], "600 K": [0.014, 0.14, 1.5, 17], "900 K": [0.015, 0.15, 1.5, 17]}, "c": {"300 K": [0.16, 1.6, 14, 79], "600 K": [0.14, 1.4, 12, 80], "900 K": [0.12, 1.2, 11, 76]}}, "undoped_seebeck_coefficient_microvolt_per_K": {"900 K": -407}, "undoped_seebeck_coefficient_with_scattering_by_density_of_states_microvolt_per_K": {"900 K": -908}, "undoped_seebeck_coefficient_by_axis_microvolt_per_K": {"a": {"900 K": -803}, "c": {"900 K": 5}}, "undoped_conductivity_over_relaxation_time_1e18_per_ohm_m_s": {"900 K": 0.00012}, "undoped_conductivity_over_relaxation_time_by_axis_1e18_per_ohm_m_s": {"a": {"900 K": 9.1e-05}, "c": {"900 K": 0.00017}}, "undoped_carriers_of_each_sign_per_cm3": {"900 K": 680000000000000.0}, "fermi_level_below_the_valence_band_top_eV": {"300 K": [-0.08, -0.02, 0.08, 0.36], "600 K": [-0.21, -0.09, 0.05, 0.36], "900 K": [-0.37, -0.19, 0.01, 0.34]}, "conductivity_mass_in_electron_masses": {"300 K": [0.45, 0.45, 0.51, 0.74], "600 K": [0.51, 0.52, 0.55, 0.74], "900 K": [0.57, 0.57, 0.59, 0.77]}, "seebeck_mass_in_electron_masses": {"300 K": [0.83, 0.83, 0.82, 1.1], "600 K": [0.83, 0.83, 0.83, 0.9], "900 K": [0.83, 0.84, 0.84, 0.85]}, "highest_power_factor_over_relaxation_time_1e10_W_per_m_K2_s": {"300 K": 6.6, "600 K": 16, "900 K": 27}, "doping_at_that_power_factor_per_cm3": {"300 K": 5e+19, "600 K": 1e+20, "900 K": 3e+20}, "seebeck_coefficient_at_that_power_factor_microvolt_per_K": {"300 K": 146, "600 K": 148, "900 K": 152}, "gap_of_these_bands_eV": 1.7}, "ground_state": {"method": "r²SCAN+rVV10", "program": "dft", "energy_above_hull_meV_per_atom": 13, "magnetic_order": "none"}, "notes_on_the_results": {"notes": ["The bands are r²SCAN's, corrected by a fit to HSE06's own levels at 40 k-points. Near the edges the fit misses a point that is left out of it by about 1 meV, on average.", "The bands have a gap of 1.70 eV, against a gap of 1.28 eV in r²SCAN with spin–orbit coupling.", "The sums count the calculated bands' states within 1.2 eV of the band edges, with BoltzTraP2's limit on the Fermi function's argument (fd._FD_XMAX) set to 60. For the second set, our script finds the mean squared velocity at each energy in bins of 0.005 meV, on up to eight randomly shifted k-meshes.", "BoltzTraP2 interpolated the bands from 166 k-points that symmetry leaves distinct, and misses further points near the edges by about 1 meV. The crystal's lattice planes lie up to 16.3 Å apart, so each k-point near a band edge was put on a line of 12 across the zone, at right angles to those planes. As a check, the sums were repeated with lines of half as many, and with a Fourier series that is smoother from one line to the next, each time with other random shifts. That changes the given tables of Seebeck coefficients and conductivities by 5% or less, with a coefficient's size taken as at least 86 μV/K and at most 500.", "The undoped values hang on the gap, and the coefficient above all on the assumption that electrons and holes have the same relaxation time. At 900 K they hold only for a perfect crystal, since a real one's defects can outnumber so few carriers. At 300 and 600 K so few carriers cross the gap that they aren't given.", "The remaining notes are on the crystal's structure and ground state.", "The crystal lies 13 meV per atom above another structure of this formula, a measured one (COD 1540925) in space group Pnnm."]}, "run_times": {"this_property": ["r²SCAN single point, 2 runs (8 atoms): 7 s (72 k-points) and 11 s (300 k-points) on 4 vCPUs (AMD EPYC).", "r²SCAN single point with band energies, 2 runs (8 atoms, 72 k-points): 6 s (bands at 3 k-points) and 12 s (bands at 56 k-points) on 4 vCPUs (AMD EPYC).", "r²SCAN+SOC single point with band energies, 3 runs (8 atoms, 72 k-points): from 7 s (bands at 28 k-points) to 11 s (bands at 50 k-points) on 16 vCPUs (AMD EPYC), summing to 26 s.", "r²SCAN+SOC single point with band energies (8 atoms, 72 k-points, bands at 10 k-points): 18 s on 4 vCPUs (AMD EPYC).", "Gaussian-process model of a hybrid's correction to the bands, 3 runs: 1 s each on 4 vCPUs (AMD EPYC), summing to 3 s.", "HSE06+SOC single point with band energies, 2 runs (8 atoms, 50 k-points, light settings): 97 s (bands at 12 k-points) and 1.9 min (bands at 18 k-points) on 16 vCPUs (AMD EPYC).", "r²SCAN+SOC single point with band energies (8 atoms, 72 k-points, bands at 103 k-points): 43 s on 16 vCPUs (Intel Xeon).", "BoltzTraP2, band interpolation and Boltzmann transport, 3 runs (8 atoms, 5 bands): from 14 s to 17 s (both of those: 166 irreducible k-points) on 4 vCPUs (Intel Xeon), summing to 47 s.", "Together these used 82 vCPU-minutes."]}}